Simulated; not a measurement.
{"formula": "Sr3P2S8", "space_group": "P-3m1", "property": "refractive index and optical absorption", "method": {"name": "r²SCAN by independent particles, moved to HSE06's gap, without excitons, local fields, phonons or spin–orbit coupling", "program": "dft", "known_error": "In our tests on 54 crystals with direct gaps over 1.2 eV, it missed the refractive index measured below the gap by 3% on average, while Abbe numbers were about a quarter too high, and absorption near the edge was often only half the measured."}, "notes": ["The onsets share the error of HSE06's gap. In our tests on 150 semiconductors to which it gave 1 to 4 eV, HSE06 missed the measured gap by 0.3 eV on average, and was up to about 1 eV too narrow in ionic ones.", "The remaining notes are on the crystal's structure and ground state.", "The gap in r²SCAN is typically 20 to 30% too narrow, by our tests."], "caution": "The crystal's structure or ground state is in some doubt; see the notes after the results.", "values": {"refractive_index_at_long_wavelengths": 2.22, "electronic_permittivity": 4.92, "refractive_index_at_589_nm": 2.31, "refractive_index_at_589_nm_by_polarisation": {"across c": 2.29, "along c": 2.33}, "birefringence_at_long_wavelengths": 0.042, "birefringence_at_589_nm": 0.041, "abbe_number": null, "onset_of_direct_absorption_at_1_per_μm_eV": 3.63, "onset_above_band_gap_eV": 0.96, "onset_of_direct_absorption_at_10_per_μm_eV": 4.4, "direct_absorption_at_589_nm_per_μm": 0, "efficiency_of_an_ideal_solar_cell_0.5_μm_thick_by_direct_absorption_percent": 0.9}, "structure": {"cell": {"a": 6.561, "c": 8.338}, "sites": [["Sr", "1a", 0, 0, 0], ["Sr", "2d", "1/3", "2/3", 0.3768], ["P", "2d", "1/3", "2/3", 0.789], ["S", "2d", "1/3", "2/3", 0.029], ["S", "6i", 0.1681, 0.8319, 0.6932]], "relaxed_in": "r²SCAN", "starting_structure": "a guess, made by putting other elements into another crystal's structure, and relaxing or resizing it with learned potentials"}, "ground_state": {"method": "r²SCAN", "program": "dft", "energy_above_hull_meV_per_atom": 61, "magnetic_order": "none"}, "notes_on_the_results": {"notes": ["Every transition is moved up by 0.65 eV, which makes the least direct gap 2.68 eV, as in HSE06. That is also its band gap, to within 0.02 eV.", "The transition across r²SCAN's least direct gap, at A, is forbidden or nearly so: its Kane energy 2|p|²/m is under 0.01 eV. The first transition at that point whose mean Kane energy is 1 eV or more lies 1.21 eV higher.", "Direct absorption that is under 1 per μm, but can still matter in a thick piece, begins at the least direct gap of 2.68 eV.", "Some polarisation reaches 1 per μm at 3.60 eV, and at 3.73 eV all of them do, a spread of 0.12 eV. By axis, it is first reached at 3.60 eV across c and 3.73 eV along c.", "Up to 10 eV, the mean ε₂, smoothed by 0.1 eV, has peaks of 9.1 at 7.0 eV and 6.7 at 8.6 eV.", "The mean index rises by 0.0680 from 656 to 486 nm, for an Abbe number of 19.2, which doesn't count, since the crystal absorbs at or near those wavelengths.", "Sunlight (AM1.5G) offers 4.3 mA/cm² above the band gap of 2.67 eV, of which a film 500 nm thick on a mirror, with no reflection at its front, absorbs 0.4. With only the radiative loss of a perfect absorber with that gap, a film's efficiency would be 0.9%.", "The remaining notes are on the crystal's structure and ground state.", "The crystal lies 61 meV per atom above another structure of this formula, one built by analogy with a form of Eu₃As₂S₈, in space group R-3c."]}, "run_times": {"this_property": ["HSE06 single point with band energies (13 atoms, 36 k-points, bands at 3 k-points): 26 s on 16 vCPUs (AMD EPYC).", "r²SCAN single point with independent-particle optics (13 atoms, 72 k-points, 117 bands, k·p interpolation between the k-points): 40 s on 4 vCPUs (AMD EPYC).", "r²SCAN single point with independent-particle optics (13 atoms, 72 k-points, 1 k-point for the optics, 38 empty bands): 13 s on 4 vCPUs (AMD EPYC).", "Together these used 10 vCPU-minutes."]}}